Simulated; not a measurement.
{"formula": "CoAlGe", "space_group": "Pnma", "property": "electric field gradients and quadrupole couplings", "method": {"name": "r²SCAN", "program": "dft", "known_error": "In our tests on 74 crystals, none a known magnet or with a U, 83 quadrupole couplings lay typically 10% from the measured ones, but small ones can be far off, and in four salts with nearly degenerate d orbitals Fe's Mössbauer splittings were mostly 1.6 to 3 times too large."}, "notes": ["The gradients are for atoms at rest. Vzz is the tensor's principal value of largest size. A coupling is the size of eQVzz/h, for the isotope's tabulated quadrupole moment Q (Stone, IAEA, INDC(NDS)-0833, 2021).", "The remaining notes are on the crystal's structure and ground state.", "r²SCAN puts the magnetic metals Cr, Fe and Co too low in energy beside many of their compounds, so one that has been made can seem unstable, most of all where that element is among its competing phases."], "caution": "Some of these results are doubtful; see the notes after them.", "structure": {"cell": {"a": 7.744, "b": 3.936, "c": 5.594}, "sites": [["Co", "4c", 0.1153, 0.25, 0.0102], ["Al", "4c", 0.3726, 0.25, 0.7703], ["Ge", "4c", 0.363, 0.25, 0.2544]], "relaxed_in": "r²SCAN", "starting_structure": "a calculated one from the Alexandria database"}, "values": {"sites": {"Co": {"Vzz_1e21_V_per_m2": 3.46, "asymmetry": 0.91, "isotope": "59Co", "quadrupole_coupling_size_MHz": 35.1, "highest_NQR_line_MHz": 6.85}, "Al": {"Vzz_1e21_V_per_m2": 3.34, "asymmetry": 0.87, "Vzz_axis": "at 78° to its shortest bond (to Co)", "isotope": "27Al", "quadrupole_coupling_size_MHz": 11.8, "highest_NQR_line_MHz": 3.2}, "Ge": {"Vzz_1e21_V_per_m2": -9.53, "asymmetry": 0.84, "isotope": "73Ge", "quadrupole_coupling_size_MHz": 45.2, "highest_NQR_line_MHz": 7.07}}}, "ground_state": {"method": "r²SCAN", "program": "dft", "energy_above_hull_meV_per_atom": 133, "magnetic_order": "ferromagnetic", "kind_of_order_is_decided_in_this_method": false}, "notes_on_the_results": {"notes": ["The run for the nuclei lost most of the crystal's weak moments, so its values aren't those of the magnetic state.", "By Löwdin's projections, Al's p orbital along the axis of Vzz holds 0.59 electrons, and the two across it 0.74 each on average. These counts move charge from anions to cations, so they compare only between sites with like neighbours, and to about 0.03 electron. In our tests an imbalance of under 0.2 electron followed the gradient poorly.", "At Co and Ge, a coarser mesh of k-points may change the gradient by up to a quarter, or by 0.04 × 10²¹ V/m² where it is small.", "Where the asymmetry is near 1, Vzz's sign and axis say little.", "The remaining notes are on the crystal's structure and ground state.", "Another structure of this formula, one built by analogy with a form of MnAlGe, in space group P4/nmm, lies 37 meV per atom below the crystal.", "The magnetic order is undecided, since the lowest states are too close to rank with confidence. DFT often gives a metal weak moments that the real one lacks, so this one's may not be real."]}, "run_times": {"this_property": ["r²SCAN single point with electric field gradients, 2 runs (12 atoms, spin-polarised): 46 s (540 k-points) and 95 s (1,056 k-points) on 16 vCPUs (AMD EPYC).", "r²SCAN single point (12 atoms, 540 k-points, spin-polarised): 67 s on 16 vCPUs (AMD EPYC).", "Together these used 55 vCPU-minutes."]}}